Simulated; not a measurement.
{"material": "amorphous Sb₁₉Si₁₈Te₃₈.₄Se₂₄.₆", "family": "chalcogenide glasses", "design": {"Ge": 0, "As": 0, "Sb": 19, "Si": 18, "Ga": 0, "chalcogens": {"Te": 61, "Se": 39}}, "nominal_atomic_percent": {"Sb": 19, "Si": 18, "Te": 38.43, "Se": 24.57}, "method": "One small cell of this glass, which a learned potential quenched from the melt. r²SCAN-D3 in the DFT code relaxed the atoms without spin, in a cell whose volume the potential had set, and HSE06 was run on the result. A gap lies between a cell's highest filled and lowest empty levels at Γ. The gap without tail states leaves about four orbitals per hundred atoms out of each band. The formation energy is from the elements' crystals, with no correction. The quench is many orders of magnitude faster than any real melt's, and the glass has no hydrogen or pores, so a deposited film may be denser or lighter. This composition may crystallise or unmix when it is really melted. In tests r²SCAN-D3 lowered the potential's resting cells by 20 to 75 meV/atom, so the potential's structures are approximate. No glass with Sb and without Ge was compared with measurements. In such selenides this potential has given Sb four Se at 2.72 Å, where measured Ge–Ga–Sb–Se glasses have three at 2.58 Å, so this network may be its artefact.", "check_against_measurements": "None of these values has been checked against measurements.", "atoms_in_the_cell": {"Sb": 14, "Se": 19, "Si": 14, "Te": 30}, "shows_crystalline_order": false, "formation_energy_ev_per_atom": -0.138, "r2scan_gap_ev": 1.092, "r2scan_gap_without_tail_states_ev": 1.424, "hse06_gap_ev": 1.473, "hse06_gap_without_tail_states_ev": 1.82, "relaxation": {"converged": true, "steps": 15, "energy_change_ev": -2.067, "largest_force_left_ev_per_angstrom": 0.048}, "structure_from_the_learned_potential": {"cubic_cell_side_angstrom": 13.932, "positions_angstrom": {"Sb": [[12.794, 12.048, 1.811], [2.99, 3.902, 4.582], [7.261, 2.467, 6.659], [9.585, 0.457, 3.87], [8.63, 9.172, 8.486], [13.104, 11.307, 5.893], [3.511, 5.82, 12.843], [11.729, 1.775, 10.275], [5.015, 10.631, 6.251], [10.014, 11.344, 11.526], [8.424, 6.532, 5.583], [5.344, 0.738, 3.888], [2.054, 7.84, 9.753], [11.949, 6.005, 8.693]], "Se": [[7.485, 1.172, 8.908], [5.953, 11.799, 1.213], [4.392, 10.666, 11.877], [13.027, 6.839, 6.451], [12.549, 5.988, 1.73], [3.196, 0.031, 13.457], [2.322, 10.584, 1.098], [13.564, 2.438, 2.351], [10.796, 2.94, 13.796], [11.728, 6.122, 12.148], [4.772, 12.092, 8.614], [0.463, 3.701, 13.15], [6.489, 4.514, 8.101], [1.231, 11.879, 10.212], [4.776, 1.749, 6.242], [7.847, 11.029, 10.109], [0.412, 1.745, 10.32], [6.443, 13.739, 12.08], [11.902, 13.433, 8.974]], "Si": [[10.296, 10.351, 4.038], [0.211, 13.693, 9.246], [6.329, 2.944, 9.743], [10.314, 7.846, 11.598], [4.914, 12.469, 13.205], [11.022, 5.207, 0.211], [3.416, 9.331, 13.452], [8.355, 4.27, 2.815], [0.259, 4.425, 1.388], [0.835, 5.468, 6.944], [4.745, 1.316, 12.379], [4.141, 11.068, 2.406], [2.554, 11.895, 8.319], [12.942, 2.195, 0.165]], "Te": [[2.336, 5.488, 2.25], [7.975, 1.889, 1.99], [11.636, 9.449, 10.123], [8.371, 6.954, 10.286], [6.056, 8.306, 7.479], [8.503, 8.653, 3.653], [8.691, 5.909, 0.844], [12.659, 9.453, 3.76], [4.502, 6.651, 10.304], [7.38, 3.881, 11.845], [0.733, 5.247, 9.511], [2.295, 9.866, 6.828], [13.028, 13.786, 13.272], [3.207, 12.795, 3.999], [3.121, 6.208, 6.207], [5.425, 3.327, 13.791], [1.402, 8.012, 12.563], [11.239, 3.358, 7.971], [1.593, 0.006, 7.149], [3.914, 2.293, 10.209], [10.277, 11.449, 6.311], [5.145, 7.659, 0.294], [13.183, 13.547, 4.15], [9.908, 12.097, 2.091], [9.474, 9.329, 13.444], [6.37, 5.253, 4.063], [4.768, 9.024, 3.671], [0.508, 3.274, 5.766], [7.345, 13.089, 5.068], [10.16, 4.494, 4.537]]}}, "structure_relaxed_by_dft": {"cubic_cell_side_angstrom": 13.932, "positions_angstrom": {"Sb": [[12.588, 11.553, 1.474], [3.083, 4.044, 4.574], [7.165, 2.655, 6.476], [9.762, 0.125, 3.889], [8.532, 9.362, 8.542], [13.356, 11.256, 5.568], [3.658, 5.825, 13.137], [11.285, 2.209, 10.159], [4.854, 10.921, 6.386], [10.486, 11.099, 11.581], [9.184, 6.052, 5.89], [5.498, 0.685, 3.813], [2.264, 7.847, 10.002], [11.376, 6.226, 7.895]], "Se": [[7.442, 1.19, 8.749], [5.743, 11.833, 1.279], [3.99, 10.879, 11.99], [13.273, 7.048, 6.274], [12.631, 6.073, 1.268], [3.13, 0.348, 13.679], [2.187, 10.58, 1.327], [13.693, 2.611, 2.523], [11.118, 2.757, 13.762], [11.477, 5.558, 11.694], [4.163, 12.576, 8.788], [0.858, 3.524, 13.311], [6.265, 4.52, 8.052], [0.606, 11.993, 10.081], [4.732, 1.751, 6.082], [8.201, 11.169, 10.378], [13.904, 1.881, 10.274], [6.281, 13.799, 12.192], [11.259, 13.712, 9.094]], "Si": [[10.369, 10.045, 4.189], [13.526, 13.844, 9.193], [6.255, 2.881, 9.635], [10.48, 7.607, 11.366], [4.69, 12.61, 13.326], [11.082, 5.03, 13.896], [3.311, 9.415, 13.624], [8.583, 4.034, 2.783], [0.4, 4.539, 1.417], [0.968, 5.671, 7.073], [4.661, 1.474, 12.418], [4.015, 11.094, 2.634], [2.115, 12.041, 8.297], [13.251, 2.094, 0.335]], "Te": [[2.135, 5.93, 2.473], [8.372, 1.626, 1.92], [11.941, 9.197, 10.039], [8.45, 6.957, 10.027], [5.872, 8.752, 7.941], [8.56, 8.369, 4.297], [8.765, 5.651, 0.79], [12.63, 9.181, 3.563], [4.725, 6.69, 10.64], [7.622, 3.533, 11.683], [0.729, 5.503, 9.592], [2.207, 9.964, 6.795], [13.152, 13.674, 13.456], [3.198, 12.988, 4.083], [3.285, 6.279, 6.294], [5.726, 3.503, 13.662], [1.385, 7.994, 12.74], [11.097, 3.396, 7.589], [0.785, 13.821, 6.945], [3.835, 2.428, 10.266], [10.542, 11.553, 6.196], [5.129, 7.87, 0.508], [13.431, 13.211, 3.524], [9.722, 11.702, 2.201], [9.996, 8.956, 13.433], [6.508, 4.767, 3.923], [4.87, 9.214, 3.957], [0.651, 3.455, 5.946], [7.432, 13.08, 5.189], [10.652, 4.37, 4.182]]}}, "run_times": ["a learned potential's quench at 0.5 K/ps in LAMMPS, 4 melts to a run, 4 runs (399 to 401 atoms): 6,003 to 6,161 s each on 4 vCPUs (AMD EPYC).", "a learned potential's quench of 6 small cells in LAMMPS (83 atoms): 217 s on 4 vCPUs (AMD EPYC).", "r²SCAN-D3 relaxation, 6 runs (77 to 83 atoms): 130 to 1,103 s each on 16 vCPUs (AMD EPYC, Intel Xeon).", "r²SCAN-D3 single point, 6 runs (77 to 83 atoms): 27 to 41 s each on 16 vCPUs (AMD EPYC, Intel Xeon).", "HSE06 single point, 6 runs (77 to 83 atoms): 249 to 628 s each on 16 vCPUs (AMD EPYC, Intel Xeon)."]}